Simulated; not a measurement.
{"formula": "La2Pt4AlGe3", "space_group": "P-4m2", "property": "Bader charges", "method": {"name": "r²SCAN, with Bader's analysis of the density", "program": "our DFT code", "known_error": "In our tests on over 100 crystals, our DFT code's and VASP's mean charges of an element differed by 0.01 e in the median, and by about 0.3 e at most, in perchlorates, where our DFT code's match a calculation with all the electrons."}, "notes": ["Sites are numbered by element in the order of the structure's list, and are given only where an element's atoms differ by 0.05 e or more.", "A Bader charge is not an oxidation state: in a salt it's usually smaller, and in an alloy it also counts how the atoms share the space.", "Our own script averages the atoms' charges, and gives any maximum of the density on a bond between two like atoms of a non-metal or metalloid to those atoms.", "Electrons between the atoms, as in an electride, count as an atom's unless the density has a maximum there.", "The values leave out spin–orbit coupling."], "values": {"mean_charges_e": {"La": 1.65, "Pt": -1.46, "Al": 1.82, "Ge": 0.24}, "charges_of_unlike_sites_e": {"Pt1": -0.9, "Pt2": -0.9, "Pt3": -2.02, "Ge1": 0.19, "Ge2": 0.27}, "mean_basin_volumes_Å3": {"La": 20.9, "Pt": 24.6, "Al": 7.4, "Ge": 15.6}}, "structure": {"cell": {"a": 4.362, "c": 10.206}, "sites": [["La", "2g", 0, 0.5, 0.2506], ["Pt", "1a", 0, 0, 0], ["Pt", "1b", 0.5, 0.5, 0], ["Pt", "2g", 0, 0.5, 0.6268], ["Al", "1c", 0.5, 0.5, 0.5], ["Ge", "1d", 0, 0, 0.5], ["Ge", "2g", 0, 0.5, 0.871]], "relaxed_in": "r²SCAN", "starting_structure": "a calculated one from the Alexandria database"}, "ground_state": {"method": "r²SCAN", "program": "our DFT code", "energy_above_hull_meV_per_atom": 19, "magnetic_order": "none"}, "run_times": {"this_property": ["Our DFT code, r²SCAN single point with Bader charges (10 atoms, 432 k-points): 44 s on 4 vCPUs (AMD EPYC)."]}}